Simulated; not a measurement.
{"formula": "LiCuRuF6", "space_group": "Pc", "property": "band gap", "method": {"name": "HSE06, without phonons or spin–orbit coupling", "program": "dft", "known_error": "In our tests on 44 magnetic insulators of 3d metals, HSE06 missed the measured gap, mostly an edge of absorption, by 0.7 eV on average, and was usually too wide."}, "notes": ["An atomic sphere holds only a third to three quarters of a 4d or 5d ion's spin.", "The remaining notes are on the crystal's structure and ground state.", "r²SCAN can choose the wrong magnetic order, or give one to a crystal that really has none."], "caution": "The crystal's structure or ground state is in some doubt; see the notes after the results.", "values": {"band_gap_eV": 2.17, "gap_type": "direct", "valence_top_at": "Γ", "conduction_bottom_at": "Γ", "least_direct_gap_eV": 2.17, "sizes_of_the_largest_moments_within_atomic_spheres_μB": {"Cu": 0.82, "Ru": 0.65}}, "structure": {"cell": {"a": 4.644, "b": 4.602, "c": 10.365, "beta": 114.15}, "sites": [["Li", "2a", 0, 0.2353, 0], ["Cu", "2a", 0.3278, 0.2509, 0.3315], ["Ru", "2a", 0.6641, 0.2637, 0.6672], ["F", "2a", 0.0188, 0.4571, 0.833], ["F", "2a", 0.3181, 0.0658, 0.5015], ["F", "2a", 0.3501, 0.4482, 0.1684], ["F", "2a", 0.6332, 0.043, 0.8277], ["F", "2a", 0.7044, 0.48, 0.5139], ["F", "2a", 0.9627, 0.0202, 0.1573]], "relaxed_in": "r²SCAN", "starting_structure": "a calculated one from the Alexandria database"}, "ground_state": {"method": "r²SCAN", "program": "dft", "energy_above_hull_meV_per_atom": 14, "band_gap_eV": 0.25, "magnetic_order": "ferromagnetic", "kind_of_order_is_decided_in_this_method": false}, "notes_on_the_results": {"notes": ["Both edges belong to the minority spin.", "The remaining notes are on the crystal's structure and ground state.", "The crystal's relaxation began in space group P4_2nm with 18 atoms in the primitive cell, and didn't keep that symmetry.", "The magnetic order is undecided, since an order that lay near or below parallel spins in rougher runs has no final run on this structure.", "The ground state leaves out spin–orbit coupling, which is strong on Ru, and can change or remove the moments, and with them the order and any gap."]}, "run_times": {"this_property": ["HSE06 single point with band energies, 2 runs (18 atoms, 50 k-points, spin-polarised): 67 s (bands at 7 k-points) and 89 s (bands at 9 k-points) on 16 vCPUs."]}}